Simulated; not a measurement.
{"formula": "Na3LiSb2S6", "space_group": "C2/m", "property": "band gap", "method": {"name": "HSE06, without phonons or spin–orbit coupling, but for the values that name the coupling", "program": "dft", "known_error": "In our tests HSE06 closed several narrow gaps, of up to 0.3 eV, and an optical one of 0.75 eV. A zero can also be false where the real crystal has a lower symmetry."}, "notes": ["The calculation keeps the crystal's symmetry, so it could miss a gap that needs orbitals or charges to order, or atoms to pair."], "values": {"band_gap_eV": 0.0, "band_gap_with_spin_orbit_eV": 0.0}, "structure": {"cell": {"a": 6.576, "b": 11.401, "c": 7.036, "beta": 108.26}, "sites": [["Na", "2a", 0, 0, 0], ["Na", "4g", 0, 0.332, 0], ["Li", "2d", 0, 0.5, 0.5], ["Sb", "4h", 0, 0.1669, 0.5], ["S", "4i", 0.2363, 0, 0.7248], ["S", "8j", 0.2435, 0.3308, 0.7223]], "relaxed_in": "r²SCAN", "starting_structure": "a calculated one from the Alexandria database"}, "ground_state": {"method": "r²SCAN", "program": "dft", "energy_above_hull_meV_per_atom": 54, "band_gap_eV": 0.0, "band_gap_with_spin_orbit_eV": 0.0, "magnetic_order": "none"}, "notes_on_the_results": {"notes": ["When HSE06 is made self-consistent with spin–orbit coupling, there is still no gap."]}, "run_times": {"this_property": ["HSE06 single point with band energies (12 atoms, 4×4×4 k-mesh, bands at 7 k-points): 29 s on 16 vCPUs (Intel Xeon).", "r²SCAN+SOC single point with band energies (12 atoms, 108 k-points, with a search for the band edges over many further k-points): 38 s on 16 vCPUs (Intel Xeon).", "HSE06+SOC single point with band energies (12 atoms, 4×4×4 k-mesh, bands at 5 k-points): 2.9 min on 32 vCPUs (Intel Xeon).", "Together these used 1.9 vCPU-hours."]}}